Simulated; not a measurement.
{"formula": "TlGaAl2Cl8", "space_group": "P-3m1", "property": "band gap", "method": {"name": "HSE06, without phonons or spin–orbit coupling, but for the values that name the coupling", "program": "dft"}, "notes": ["The change that spin–orbit coupling makes to the gap is from HSE06 made self-consistent with it.", "In our tests on five halides of Tl or Pb, HSE06's gap with the coupling was 0.4 to 1.0 eV narrower than the measured one."], "structure": {"cell": {"a": 7.055, "c": 9.366}, "sites": [["Tl", "1a", 0, 0, 0], ["Ga", "1b", 0, 0, 0.5], ["Al", "2d", "1/3", "2/3", 0.187], ["Cl", "2d", "1/3", "2/3", 0.9603], ["Cl", "6i", 0.1687, 0.8313, 0.2688]], "relaxed_in": "r²SCAN+rVV10", "starting_structure": "a calculated one from the Alexandria database"}, "values": {"band_gap_eV": 5.21, "gap_type": "indirect", "valence_top_at": "K", "conduction_bottom_at": "A", "least_direct_gap_eV": 5.39, "least_direct_gap_at": "M", "band_gap_with_spin_orbit_eV": 5.14, "least_direct_gap_with_spin_orbit_eV": 5.26}, "ground_state": {"method": "r²SCAN+rVV10", "program": "dft", "energy_above_hull_meV_per_atom": 76, "band_gap_eV": 4.65, "band_gap_with_spin_orbit_eV": 4.57, "magnetic_order": "none"}, "notes_on_the_results": {"on_the_method": {"known_error": "In our tests on ten ionic halides to which it gave 4 to 6 eV, HSE06 was 1.1 to 2.6 eV narrower than the measured band gap."}}, "run_times": {"this_property": ["HSE06 single point with band energies, 2 runs (12 atoms, 18 k-points): 9 s (bands at 2 k-points) and 17 s (bands at 1 k-point) on 16 vCPUs.", "HSE06+SOC single point with band energies (12 atoms, 18 k-points, bands at 1 k-point): 32 s on 16 vCPUs (AMD EPYC).", "Together these used 15 vCPU-minutes."]}}